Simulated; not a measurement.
{"material": "amorphous B₂Ti₂O₇ on AlGaAs₂", "family": "amorphous insulators on silicon, germanium and other cubic channels", "design": {"channel": "AlGaAs2", "host": "B", "guest": "Ti", "share": 0.5, "nitrogen": 0}, "what": "one cell of amorphous B₂Ti₂O₇", "formula": "Ti20B20O70", "method": "Quenched from the melt with the learned potential PET-MAD, which also gave the vibrations, and relaxed with its cell in r²SCAN (our DFT code). The gap with vibrations is from one snapshot, so its difference from the gap at rest is noisy. A gap is at Γ. It passes over one filled level for every 20 anions, and up to as many empty ones that are spread over fewer than ten atoms. The optical permittivity is from r²SCAN in VASP.", "check_against_measurements": {"summary": "This method failed its check, against internal photoemission from one group on 12 channels and photoemission from seven groups on silicon. Between channels, a change in the insulator's conduction edge over the channel's valence edge was 0.68 eV off (root mean square), where 0.5 was allowed and predicting no change gives 0.70. A change of insulator was 0.69 eV off for electrons, against 0.64, and 0.87 for holes, against 0.92. Without silica, both were about twice as far off as predicting no change. Against internal photoemission, the conduction edges of insulators other than silica lay 0.5 eV too low on silicon, on average, and 0.5 eV too high on germanium. Barriers for holes were 0.7 eV too high on average, and Al₂O₃'s and HfO₂'s on silicon 0.9 to 2.3 eV too high. Nine of the alloy channels weren't compared, SiGe among them. The channel's gap, which the barrier for electrons subtracts, is unchecked, as are the density, the permittivity and the bonds.", "properties": {}}, "caveats": ["By our own rule, a cell is partly crystallised if its cations' strongest Bragg peak is over half a perfect crystal's. Glassy ones have 0.15 to 0.4 of it, and some lie between.", "The hybrid's gaps of these glasses can miss those of real films by about 2 eV either way. Silica's is 9.9 eV against a measured 8.9 (Afanas'ev and Stesmans, 2000)."], "quench_ps": 14.1, "partly_crystallised": false, "density_g_cm3": 2.16, "optical_permittivity_zz": 2.923, "gap_ev": {"r2scan": 3.843, "hse06": 5.107, "dielectric_dependent_pbe0": 6.831, "dielectric_dependent_pbe0_with_vibrations": 6.569}, "cations": {"B": {"anions_around": 3.0, "median_bond_angstrom": 1.367}, "Ti": {"anions_around": 4.6, "median_bond_angstrom": 1.825}}, "largest_force_left_ev_angstrom": 0.056, "structure_from_learned_potential": {"lattice_angstrom": [[11.943, 0.0, 0.0], [0.0, 11.943, 0.0], [0.0, 0.0, 11.943]], "sites_fractional": [["B", 0.3505, 0.2282, 0.1086], ["O", 0.5315, 0.9404, 0.0657], ["O", 0.1714, 0.6912, 0.8833], ["Ti", 0.2582, 0.8156, 0.1623], ["O", 0.7164, 0.8064, 0.2135], ["Ti", 0.0683, 0.9383, 0.5194], ["O", 0.3681, 0.3321, 0.0612], ["O", 0.319, 0.3937, 0.7831], ["Ti", 0.8812, 0.9657, 0.9507], ["O", 0.4993, 0.4109, 0.8756], ["O", 0.442, 0.528, 0.1652], ["O", 0.9766, 0.8379, 0.593], ["O", 0.9541, 0.0042, 0.4415], ["Ti", 0.2184, 0.6739, 0.5986], ["O", 0.5887, 0.9733, 0.5868], ["B", 0.1736, 0.0627, 0.7076], ["O", 0.9458, 0.0651, 0.0956], ["Ti", 0.2819, 0.2877, 0.6646], ["O", 0.1229, 0.463, 0.9064], ["O", 0.5053, 0.068, 0.7278], ["Ti", 0.5251, 0.0897, 0.0337], ["O", 0.2479, 0.1834, 0.1285], ["O", 0.5698, 0.5734, 0.5916], ["Ti", 0.4417, 0.4628, 0.0306], ["O", 0.0416, 0.9106, 0.9335], ["B", 0.7814, 0.8871, 0.1678], ["O", 0.1902, 0.8267, 0.5457], ["B", 0.0891, 0.3385, 0.5063], ["O", 0.1728, 0.9602, 0.3915], ["Ti", 0.2366, 0.5531, 0.8536], ["O", 0.4, 0.9684, 0.4119], ["O", 0.2896, 0.774, 0.306], ["Ti", 0.0907, 0.1718, 0.0849], ["B", 0.6576, 0.7247, 0.1572], ["Ti", 0.2978, 0.8554, 0.4325], ["O", 0.8866, 0.6965, 0.6998], ["B", 0.4235, 0.3559, 0.812], ["B", 0.6373, 0.9214, 0.4962], ["O", 0.8148, 0.188, 0.5066], ["O", 0.2833, 0.6033, 0.7147], ["O", 0.7117, 0.2171, 0.775], ["O", 0.082, 0.1465, 0.2415], ["B", 0.0546, 0.4097, 0.9805], ["O", 0.5009, 0.6158, 0.3747], ["O", 0.8572, 0.2825, 0.0426], ["Ti", 0.8285, 0.0684, 0.3988], ["B", 0.8951, 0.2653, 0.5411], ["O", 0.8582, 0.3325, 0.6253], ["O", 0.9545, 0.4556, 0.0129], ["O", 0.7588, 0.3855, 0.8928], ["B", 0.4682, 0.1466, 0.7997], ["B", 0.8633, 0.3965, 0.0529], ["O", 0.2472, 0.1496, 0.7185], ["B", 0.1137, 0.9981, 0.8957], ["O", 0.4469, 0.12, 0.9074], ["O", 0.8406, 0.9595, 0.2351], ["B", 0.4928, 0.8339, 0.0794], ["O", 0.1533, 0.3327, 0.6024], ["O", 0.9338, 0.695, 0.9438], ["O", 0.1302, 0.7513, 0.1062], ["O", 0.6515, 0.431, 0.7066], ["Ti", 0.7118, 0.2815, 0.6454], ["Ti", 0.2023, 0.0692, 0.277], ["O", 0.5964, 0.1783, 0.5872], ["O", 0.79, 0.9005, 0.0552], ["O", 0.5633, 0.7453, 0.0978], ["O", 0.5047, 0.1373, 0.3993], ["O", 0.4438, 0.1644, 0.1355], ["Ti", 0.5071, 0.2742, 0.4679], ["B", 0.2021, 0.4859, 0.4156], ["O", 0.3765, 0.7424, 0.5277], ["O", 0.3813, 0.8086, 0.0741], ["O", 0.121, 0.4042, 0.4197], ["O", 0.2798, 0.4817, 0.3337], ["O", 0.4478, 0.2545, 0.7602], ["Ti", 0.4286, 0.4986, 0.3097], ["O", 0.8231, 0.8725, 0.8433], ["B", 0.5662, 0.0748, 0.6303], ["B", 0.4066, 0.081, 0.3868], ["O", 0.3456, 0.5525, 0.9575], ["B", 0.9802, 0.7375, 0.6463], ["O", 0.6105, 0.8103, 0.4815], ["B", 0.6102, 0.4693, 0.6052], ["O", 0.0748, 0.6742, 0.6509], ["O", 0.1577, 0.9849, 0.7916], ["O", 0.2036, 0.5711, 0.4904], ["O", 0.6099, 0.4981, 0.0263], ["Ti", 0.0701, 0.7535, 0.968], ["O", 0.0848, 0.3087, 0.0272], ["O", 0.1268, 0.0889, 0.9588], ["Ti", 0.5189, 0.6907, 0.5018], ["O", 0.3143, 0.1399, 0.3536], ["O", 0.9972, 0.272, 0.4924], ["O", 0.8582, 0.1451, 0.2659], ["O", 0.4906, 0.3659, 0.3477], ["Ti", 0.7704, 0.2221, 0.9287], ["O", 0.7097, 0.6227, 0.8529], ["O", 0.6187, 0.382, 0.5285], ["B", 0.6963, 0.5241, 0.1017], ["O", 0.6968, 0.6181, 0.166], ["O", 0.1153, 0.0498, 0.6113], ["B", 0.8857, 0.0621, 0.1925], ["O", 0.657, 0.159, 0.0077], ["O", 0.2304, 0.9613, 0.1707], ["O", 0.7853, 0.4557, 0.1131], ["Ti", 0.6561, 0.4809, 0.8649], ["O", 0.7105, 0.9769, 0.4301], ["O", 0.8585, 0.1, 0.8924], ["Ti", 0.8281, 0.7203, 0.8356], ["O", 0.3793, 0.2938, 0.5475]]}, "structure_after_r2scan": {"lattice_angstrom": [[12.393, -0.605, 0.335], [-0.605, 11.462, 0.589], [0.335, 0.589, 12.483]], "sites_fractional": [["B", 0.3479, 0.2124, 0.0853], ["O", 0.4966, 0.909, 0.0422], ["O", 0.1758, 0.7102, 0.919], ["Ti", 0.242, 0.7787, 0.1875], ["O", 0.6615, 0.8033, 0.1862], ["Ti", 0.0855, 0.9273, 0.522], ["O", 0.374, 0.3247, 0.04], ["O", 0.3433, 0.3729, 0.781], ["Ti", 0.8884, 0.9718, 0.9564], ["O", 0.5055, 0.4268, 0.8664], ["O", 0.44, 0.5005, 0.1625], ["O", 0.0002, 0.7964, 0.5814], ["O", 0.9789, 0.0034, 0.4577], ["Ti", 0.2408, 0.6636, 0.6079], ["O", 0.5845, 0.9828, 0.5752], ["B", 0.177, 0.0467, 0.7154], ["O", 0.9352, 0.0595, 0.0934], ["Ti", 0.2779, 0.292, 0.6752], ["O", 0.1331, 0.4627, 0.926], ["O", 0.5053, 0.0658, 0.7173], ["Ti", 0.5007, 0.0665, 0.0078], ["O", 0.2432, 0.1669, 0.1113], ["O", 0.5668, 0.6149, 0.5831], ["Ti", 0.4469, 0.4698, 0.0239], ["O", 0.0466, 0.9101, 0.9742], ["B", 0.7387, 0.8894, 0.144], ["O", 0.2111, 0.82, 0.5536], ["B", 0.0862, 0.372, 0.5652], ["O", 0.1787, 0.9497, 0.3911], ["Ti", 0.2392, 0.582, 0.8814], ["O", 0.3939, 0.9715, 0.3664], ["O", 0.2626, 0.7438, 0.3297], ["Ti", 0.0873, 0.1558, 0.0852], ["B", 0.6291, 0.7094, 0.1304], ["Ti", 0.298, 0.8488, 0.4245], ["O", 0.9434, 0.673, 0.7399], ["B", 0.4459, 0.3562, 0.8057], ["B", 0.6498, 0.9505, 0.4924], ["O", 0.8992, 0.2297, 0.4681], ["O", 0.2846, 0.6278, 0.7416], ["O", 0.7119, 0.2242, 0.7651], ["O", 0.0857, 0.0967, 0.2297], ["B", 0.0499, 0.4043, 0.9925], ["O", 0.5015, 0.638, 0.355], ["O", 0.8196, 0.2775, 0.0309], ["Ti", 0.8761, 0.0918, 0.4106], ["B", 0.8909, 0.312, 0.5378], ["O", 0.7922, 0.3475, 0.5653], ["O", 0.951, 0.4452, 0.9984], ["O", 0.7537, 0.394, 0.8744], ["B", 0.4769, 0.1442, 0.7857], ["B", 0.8492, 0.3936, 0.0372], ["O", 0.2561, 0.1375, 0.7211], ["B", 0.1085, 0.0019, 0.9086], ["O", 0.4334, 0.1036, 0.8858], ["O", 0.7756, 0.9749, 0.2045], ["B", 0.4657, 0.7936, 0.0735], ["O", 0.149, 0.34, 0.6484], ["O", 0.9368, 0.6859, 0.9738], ["O", 0.1127, 0.719, 0.1383], ["O", 0.6539, 0.4762, 0.7], ["Ti", 0.6745, 0.3124, 0.6537], ["Ti", 0.2141, 0.0515, 0.2581], ["O", 0.5975, 0.1949, 0.5745], ["O", 0.7793, 0.8883, 0.0399], ["O", 0.5405, 0.7118, 0.0707], ["O", 0.4694, 0.1473, 0.4276], ["O", 0.4292, 0.1408, 0.1052], ["Ti", 0.4919, 0.2887, 0.4831], ["B", 0.2313, 0.4796, 0.4488], ["O", 0.389, 0.7536, 0.5139], ["O", 0.3617, 0.7528, 0.1077], ["O", 0.1323, 0.4133, 0.4653], ["O", 0.291, 0.4811, 0.3544], ["O", 0.4941, 0.2654, 0.7564], ["Ti", 0.4324, 0.5061, 0.306], ["O", 0.8766, 0.8778, 0.8448], ["B", 0.5644, 0.081, 0.6198], ["B", 0.3951, 0.0922, 0.3691], ["O", 0.3571, 0.5649, 0.9581], ["B", 0.0128, 0.6996, 0.6503], ["O", 0.6173, 0.8465, 0.4527], ["B", 0.5961, 0.5072, 0.6104], ["O", 0.0942, 0.6298, 0.6337], ["O", 0.1396, 0.9767, 0.8086], ["O", 0.2681, 0.5434, 0.5291], ["O", 0.6109, 0.4896, 0.0141], ["Ti", 0.0676, 0.748, 0.0043], ["O", 0.0665, 0.3056, 0.059], ["O", 0.1146, 0.1075, 0.9471], ["Ti", 0.5219, 0.7146, 0.474], ["O", 0.3186, 0.1494, 0.3173], ["O", 0.9775, 0.3601, 0.586], ["O", 0.8835, 0.1269, 0.2646], ["O", 0.4986, 0.3831, 0.3596], ["Ti", 0.757, 0.2184, 0.9123], ["O", 0.7301, 0.6418, 0.8566], ["O", 0.5755, 0.4111, 0.5553], ["B", 0.6933, 0.5213, 0.0808], ["O", 0.687, 0.6145, 0.1404], ["O", 0.1355, 0.0242, 0.6207], ["B", 0.8661, 0.056, 0.1847], ["O", 0.6364, 0.1363, 0.9799], ["O", 0.24, 0.9331, 0.1727], ["O", 0.7838, 0.4656, 0.0863], ["Ti", 0.662, 0.4939, 0.8561], ["O", 0.7444, 0.0157, 0.4575], ["O", 0.8512, 0.1058, 0.8943], ["Ti", 0.8662, 0.7195, 0.8506], ["O", 0.3635, 0.3022, 0.5529]]}, "run_times": ["r²SCAN and HSE06 on the channel's crystal in our DFT code (8 atoms): 41 s on 16 vCPUs (AMD EPYC).", "melt, quench and vibrations of the glass with PET-MAD, 6 runs (110 atoms): 1,914 to 2,860 s each on 4 vCPUs (AMD EPYC).", "r²SCAN relaxation of the glass in our DFT code, 6 runs (110 atoms): 242 to 987 s each on 16 vCPUs (AMD EPYC, Intel Xeon).", "levels of the glass in our DFT code, once with HSE06 and twice with dielectric-dependent PBE0, 6 runs (110 atoms): 272 to 730 s each on 16 vCPUs (AMD EPYC, Intel Xeon).", "melt and quench of the insulator on the channel with PET-MAD, 10 runs (243 atoms): 1,064 to 1,293 s each on 16 vCPUs (AMD EPYC).", "r²SCAN relaxation of the stack in our DFT code, 10 runs (243 atoms): 284 to 983 s each on 16 vCPUs (Intel Xeon)."]}